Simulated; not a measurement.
{"formula": "LaPtAl2", "space_group": "Cmcm", "property": "electric field gradients and quadrupole couplings", "method": {"name": "r²SCAN", "program": "dft", "known_error": "These runs use's own PAW data, which differ from the ground state's."}, "notes": ["The gradients are for atoms at rest. Vzz is the tensor's principal value of largest size. A coupling is the size of eQVzz/h, for the isotope's tabulated quadrupole moment Q (Stone, IAEA, INDC(NDS)-0833, 2021).", "Spin–orbit coupling is left out, which can move the gradients at and beside Pt. In our tests it moved some heavy elements' by next to nothing, and Bi's in Bi₂Se₃ by over half.", "We haven't compared a gradient at Pt with measurement, so the known error doesn't cover it."], "caution": "Some of these results are doubtful; see the notes after them.", "structure": {"cell": {"a": 4.233, "b": 11.389, "c": 7.098}, "sites": [["La", "4c", 0, 0.0565, 0.25], ["Pt", "4c", 0, 0.7822, 0.25], ["Al", "8f", 0, 0.3305, 0.0583]], "relaxed_in": "r²SCAN", "starting_structure": "a calculated one from the Alexandria database"}, "values": {"sites": {"La": {"Vzz_1e21_V_per_m2": 17.3, "asymmetry": 0.98, "isotope": "139La", "quadrupole_coupling_size_MHz": 86.2, "highest_NQR_line_MHz": 16.6}, "Pt": {"Vzz_1e21_V_per_m2": 8.5, "asymmetry": 0.91, "Vzz_axis": "along c"}, "Al": {"Vzz_1e21_V_per_m2": 2.56, "asymmetry": 0.16, "isotope": "27Al", "quadrupole_coupling_size_MHz": 9.08, "highest_NQR_line_MHz": 2.71}}}, "ground_state": {"method": "r²SCAN", "program": "dft", "energy_above_hull_meV_per_atom": 0, "magnetic_order": "none"}, "notes_on_the_results": {"notes": ["By Löwdin's projections in the DFT code, Pt's d orbitals hold 8.98 electrons, and dxy + dx²−y² − (dxz + dyz)/2 − dz² is +0.04, with z along the axis of Vzz. These counts move charge from anions to cations, so they compare only between sites with like neighbours, and to about 0.03 electron. A positive imbalance makes Vzz more positive, but uneven p orbitals, which aren't counted, often outweigh it.", "The gradient at Pt is what is left of large parts that cancel.", "At La and Al, a coarser mesh of k-points may change the gradient by up to a quarter, or by 0.04 × 10²¹ V/m² where it is small.", "Where the asymmetry is near 1, Vzz's sign and axis say little."]}, "run_times": {"this_property": ["r²SCAN single point with electric field gradients (8 atoms, 2,400 k-points): 2.3 min on 4 vCPUs (Intel Xeon).", "r²SCAN single point with electric field gradients on a coarser k-mesh as a check (8 atoms, 1,120 k-points): 46 s on 4 vCPUs (Intel Xeon).", "r²SCAN single point (8 atoms, 540 k-points): 23 s on 4 vCPUs (AMD EPYC).", "Together these used 14 vCPU-minutes."]}}